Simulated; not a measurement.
{"material": "amorphous SiO₂/largely crystalline HfO₂ with an oxide layer of 50% Mo and 50% Yb", "family": "dipole layers between amorphous silica and largely crystalline hafnia", "design": {"dopant": "Yb", "codopant": "Mo", "share": 50}, "added_cations_1e14_per_cm2": {"Mo": 3.63, "Yb": 3.63}, "method": "Learned potentials made this structure. NEP89 quenched the two films, and PET-MAD relaxed them, and then, with every mass set to 25 u, melted the middle of the stack at 5000 K, held it at 3200 K for 4.5 ps, cooled it to 1400 K in 9 ps and then to 100 K, and relaxed it. r²SCAN in VASP at 420 eV (PAW, Γ point, dipole correction) then relaxed it for up to 12 steps, towards 0.12 eV/Å. Atoms tagged 0 stayed where the potentials put them, and those tagged 2 moved as one body. A threshold shift is the vacuum step of a blank, which is the same stack with a layer of HfO₂, less this stack's. The learned potential is poor for open 4f shells, so it melted Lu in place of Yb, and only the DFT relaxation tells the two apart. There Yb is trivalent, with its 4f electrons held in the core, so their levels are left out of the gap. Our DFT code has no PAW file of Eu, Gd or Yb with 4f in the core, so VASP calculated these cells. The undoped ones are our DFT code's.", "check_against_measurements": "This method missed its check: for six elements, differences between mean shifts were 0.32 V off, where 0.25 was allowed and predicting no change gives 0.44. That supports a large change's direction, and not its size. The other quantities are unchecked. No measured shift was compared for Mo. No measured shift was compared for Yb.", "limits": "There is no silicon channel, gate metal or fixed charge, and the layer was put at the interface by hand. The potentials have no explicit long-range electrostatics. PET-MAD's energies favour large dipoles more than r²SCAN's do, so it probably exaggerates differences between layers. The slab's free faces can set its gap. The melt's height is fixed by an assumed volume for each oxide, which the added thickness mostly repeats.", "note": "This is one small glass. Its step scatters from glass to glass by 0.6 to 1.2 V, depending on the layer, so only the mean of many is a prediction. A state's shares are of its weight inside VASP's PAW spheres, and another division would give other shares.", "zero_of_the_shifts": "The blank only adds HfO₂ to HfO₂, which should shift nothing, yet its vacuum step lies 0.26 ± 0.05 V from that of the stack with no layer, for an unknown cause. So the zero of these shifts is unsure by about that much, and those from the blank were mostly more negative than the measured ones. This layer's mean shift is negative from the blank and positive from the stack with no layer, so the calculation doesn't show which way it moves a threshold.", "threshold_shift_of_all_cells_V": {"mean": -0.118, "standard_error": 0.078, "cells": 128, "mean_from_the_stack_with_no_layer": 0.147}, "r2SCAN": {"vacuum_step_hafnia_less_silica_eV": -2.6, "slab_gap_eV": 2.619, "highest_filled_state_shares": {"Si": 0.01, "O": 0.96, "Hf": 0.0, "Mo": 0.0, "Yb": 0.03}, "lowest_empty_state_shares": {"Si": 0.0, "O": 0.24, "Hf": 0.01, "Mo": 0.67, "Yb": 0.08}, "threshold_shift_V": 0.805, "largest_force_left_eV_per_angstrom": 0.369, "dopants": {"Mo": {"effective_coordination_number": 4.09, "oxygen_bond_angstrom": 1.791, "share_of_its_oxygens_on_Si": 0.06, "share_of_its_oxygens_on_Hf": 0.41}, "Yb": {"effective_coordination_number": 4.68, "oxygen_bond_angstrom": 2.161, "share_of_its_oxygens_on_Si": 0.39, "share_of_its_oxygens_on_Hf": 0.22}}, "Si_O_Si_bridges": 45, "oxygens_on_one_Si": 6, "O_O_bonds": 0}, "structure_from_the_learned_potentials": {"cell_angstrom": [10.5, 10.5, 30.0], "elements": "Si O O Si O O Si O O O O O O O O O O O Si Si O Si O O O O Si Si O O Si O O Si Si O Si O Si Si O O O O Si Si O O O O O O O Si Si O O O Si Si Si O O Si O O O Si O O O Si O O O O Hf O O O O Hf O O O O Hf O O O O O O Hf O Hf O O Hf O O O O Hf Hf Hf Hf Hf O Hf Hf Hf Hf O Hf Hf Hf O Hf O O O O Hf O Hf O O O O O O O O O O Hf O O Hf O Hf O O Mo O O O O O Mo Yb O O Mo Yb Yb O O O O O O Yb O Mo O O O O", "tags": "00100110100011011001000010011011101100100111100001101101110010010111010111121121111211222212122221221222112121112122112211122111221212221122211211111111111111111111111111", "positions_angstrom": [[9.808, 4.388, 6.087], [6.827, 3.411, 7.881], [7.977, 4.989, 12.016], [0.954, 9.727, 6.535], [6.502, 7.398, 5.539], [6.25, 4.062, 10.404], [3.035, 4.551, 9.302], [2.878, 5.903, 8.443], [8.167, 7.543, 9.895], [0.759, 0.532, 5.549], [5.803, 4.938, 6.091], [9.678, 7.114, 7.543], [1.889, 2.495, 17.635], [6.037, 3.348, 12.997], [9.866, 4.404, 7.702], [2.956, 8.306, 9.33], [9.838, 1.228, 12.009], [4.779, 7.23, 7.376], [6.358, 0.833, 6.523], [8.77, 0.247, 11.264], [8.28, 4.0, 5.693], [10.03, 7.358, 5.979], [0.396, 3.266, 5.594], [7.738, 0.859, 7.421], [5.452, 5.8, 12.19], [0.888, 8.255, 5.853], [6.811, 3.658, 6.285], [10.245, 8.174, 12.154], [2.605, 9.964, 11.397], [4.859, 0.7, 7.239], [10.488, 4.118, 9.144], [0.87, 8.171, 11.003], [5.935, 1.66, 9.528], [3.263, 0.778, 7.673], [5.803, 3.226, 9.115], [3.267, 4.849, 10.898], [3.914, 7.117, 8.719], [10.159, 9.804, 7.557], [5.853, 0.624, 10.751], [6.037, 6.415, 6.734], [4.265, 3.652, 8.7], [10.448, 3.892, 12.262], [4.45, 1.255, 11.578], [1.591, 3.873, 9.091], [6.438, 4.47, 11.952], [0.844, 1.93, 6.4], [7.196, 6.24, 7.893], [6.655, 10.052, 5.542], [10.175, 5.834, 5.413], [1.766, 2.012, 11.287], [10.0, 5.325, 10.133], [2.39, 1.992, 6.962], [9.017, 9.223, 11.831], [2.926, 0.944, 10.876], [7.415, 8.677, 5.936], [0.328, 8.661, 13.609], [10.013, 2.799, 9.983], [3.155, 0.956, 9.283], [9.21, 0.554, 8.068], [8.287, 7.394, 8.311], [0.194, 2.48, 11.427], [6.299, 2.237, 5.678], [8.869, 8.301, 5.292], [2.467, 8.438, 10.869], [10.222, 1.77, 7.599], [7.245, 0.745, 11.636], [5.626, 9.59, 10.482], [3.769, 5.861, 12.086], [7.6, 8.695, 7.578], [8.988, 0.302, 9.658], [2.43, 9.941, 7.203], [9.557, 5.186, 11.695], [9.102, 9.935, 15.319], [4.412, 4.398, 19.762], [6.386, 5.248, 21.128], [6.241, 9.027, 24.697], [7.93, 4.123, 20.486], [9.913, 7.726, 20.67], [2.743, 9.03, 24.699], [1.249, 0.313, 19.276], [2.414, 2.507, 20.16], [0.462, 2.32, 19.254], [9.962, 3.169, 17.564], [4.488, 6.625, 22.695], [6.156, 7.772, 20.554], [3.148, 5.4, 13.491], [4.486, 2.627, 24.271], [9.74, 6.588, 24.656], [0.99, 9.349, 22.886], [2.74, 3.775, 24.708], [9.34, 0.748, 18.61], [6.237, 1.334, 24.642], [1.088, 4.551, 19.247], [2.74, 10.464, 23.166], [0.982, 1.379, 22.686], [6.242, 10.465, 23.169], [4.486, 1.374, 22.685], [9.068, 7.177, 15.246], [9.741, 10.469, 23.172], [9.741, 9.032, 24.704], [9.592, 5.19, 21.044], [4.491, 9.347, 22.88], [7.99, 1.378, 22.69], [4.492, 7.881, 24.276], [10.395, 9.228, 19.283], [7.925, 0.936, 20.179], [0.987, 2.627, 24.276], [2.986, 0.773, 18.318], [6.235, 3.776, 24.699], [0.837, 6.222, 20.442], [8.015, 8.345, 21.004], [4.483, 2.358, 20.483], [7.993, 7.881, 24.276], [9.274, 2.572, 20.386], [6.238, 5.215, 23.175], [2.738, 5.216, 23.181], [4.664, 6.259, 20.562], [1.359, 7.708, 19.074], [0.99, 7.883, 24.281], [9.738, 1.336, 24.646], [1.271, 7.47, 15.865], [6.652, 0.251, 18.574], [6.244, 8.209, 13.451], [9.74, 5.218, 23.182], [7.993, 6.627, 22.694], [2.907, 4.059, 18.454], [9.385, 10.195, 21.034], [6.58, 10.154, 21.067], [7.991, 4.101, 22.889], [7.994, 9.35, 22.883], [2.715, 5.834, 21.095], [2.74, 6.588, 24.652], [5.184, 0.052, 14.556], [2.736, 1.334, 24.637], [0.989, 4.102, 22.894], [6.243, 6.585, 24.646], [8.203, 10.173, 17.226], [2.563, 1.548, 13.782], [4.485, 4.098, 22.884], [7.988, 2.629, 24.276], [9.737, 3.778, 24.708], [5.354, 9.394, 19.383], [3.989, 9.64, 17.786], [0.986, 6.63, 22.698], [2.235, 2.067, 15.431], [2.954, 5.488, 17.04], [6.746, 8.931, 16.331], [3.297, 7.418, 11.839], [7.573, 4.168, 18.499], [2.08, 0.477, 16.303], [5.592, 8.857, 14.938], [6.405, 7.728, 11.029], [9.868, 6.608, 12.416], [6.566, 2.492, 20.571], [10.161, 8.438, 15.367], [4.753, 1.94, 13.72], [2.896, 7.741, 17.426], [7.738, 1.665, 16.547], [8.218, 4.324, 15.667], [3.874, 2.721, 15.638], [1.153, 3.496, 15.246], [5.013, 6.804, 9.842], [10.063, 8.986, 17.302], [1.969, 5.509, 15.149], [4.328, 2.29, 18.466], [8.297, 3.314, 17.014], [8.25, 8.881, 19.063], [4.202, 7.912, 15.479], [4.278, 7.463, 19.048], [4.093, 0.284, 20.134]]}, "structure_after_r2SCAN": {"cell_angstrom": [10.5, 10.5, 30.0], "elements": "Si O O Si O O Si O O O O O O O O O O O Si Si O Si O O O O Si Si O O Si O O Si Si O Si O Si Si O O O O Si Si O O O O O O O Si Si O O O Si Si Si O O Si O O O Si O O O Si O O O O Hf O O O O Hf O O O O Hf O O O O O O Hf O Hf O O Hf O O O O Hf Hf Hf Hf Hf O Hf Hf Hf Hf O Hf Hf Hf O Hf O O O O Hf O Hf O O O O O O O O O O Hf O O Hf O Hf O O Mo O O O O O Mo Yb O O Mo Yb Yb O O O O O O Yb O Mo O O O O", "tags": "00100110100011011001000010011011101100100111100001101101110010010111010111121121111211222212122221221222112121112122112211122111221212221122211211111111111111111111111111", "positions_angstrom": [[9.808, 4.388, 6.087], [6.827, 3.411, 7.881], [8.004, 5.072, 11.947], [0.954, 9.727, 6.535], [6.502, 7.398, 5.539], [6.249, 4.053, 10.4], [3.029, 4.541, 9.282], [2.878, 5.903, 8.443], [8.192, 7.552, 9.894], [0.759, 0.532, 5.549], [5.803, 4.938, 6.091], [9.678, 7.114, 7.543], [2.226, 2.388, 17.5], [6.168, 3.392, 12.996], [9.866, 4.404, 7.702], [3.004, 8.344, 9.296], [9.819, 1.282, 12.023], [4.779, 7.23, 7.376], [6.358, 0.833, 6.523], [8.782, 0.279, 11.265], [8.28, 4.0, 5.693], [10.03, 7.358, 5.979], [0.396, 3.266, 5.594], [7.738, 0.859, 7.421], [5.462, 5.817, 12.175], [0.888, 8.255, 5.853], [6.811, 3.658, 6.285], [10.304, 8.202, 12.044], [2.639, 9.961, 11.396], [4.859, 0.7, 7.239], [10.5, 4.124, 9.131], [0.876, 8.201, 10.846], [5.952, 1.653, 9.494], [3.263, 0.778, 7.673], [5.803, 3.225, 9.106], [3.268, 4.829, 10.877], [3.914, 7.117, 8.719], [10.159, 9.804, 7.557], [5.869, 0.608, 10.701], [6.037, 6.415, 6.734], [4.265, 3.652, 8.7], [10.469, 3.934, 12.254], [4.489, 1.254, 11.534], [1.595, 3.852, 9.071], [6.48, 4.516, 11.924], [0.844, 1.93, 6.4], [7.196, 6.24, 7.893], [6.655, 10.052, 5.542], [10.175, 5.834, 5.413], [1.764, 2.01, 11.3], [10.045, 5.353, 10.108], [2.39, 1.992, 6.962], [9.077, 9.264, 11.819], [2.936, 0.952, 10.881], [7.415, 8.677, 5.936], [0.557, 8.668, 13.433], [10.004, 2.825, 9.99], [3.152, 0.96, 9.286], [9.21, 0.554, 8.068], [8.287, 7.394, 8.311], [0.198, 2.511, 11.428], [6.299, 2.237, 5.678], [8.869, 8.301, 5.292], [2.479, 8.456, 10.818], [10.222, 1.77, 7.599], [7.238, 0.748, 11.629], [5.655, 9.566, 10.47], [3.783, 5.861, 12.031], [7.6, 8.695, 7.578], [8.987, 0.327, 9.662], [2.43, 9.941, 7.203], [9.594, 5.231, 11.662], [9.469, 9.987, 15.17], [4.791, 4.358, 19.5], [6.79, 5.218, 20.857], [6.65, 8.993, 24.415], [8.34, 4.097, 20.248], [10.286, 7.676, 20.411], [3.151, 8.995, 24.417], [1.661, 0.241, 19.155], [2.853, 2.449, 19.977], [0.893, 2.254, 19.141], [10.39, 3.164, 17.498], [4.896, 6.59, 22.412], [6.52, 7.767, 20.354], [3.174, 5.366, 13.434], [4.894, 2.592, 23.989], [10.148, 6.554, 24.374], [1.398, 9.314, 22.604], [3.148, 3.741, 24.426], [9.775, 0.714, 18.422], [6.645, 1.299, 24.36], [1.532, 4.482, 19.078], [3.148, 10.43, 22.883], [1.39, 1.344, 22.404], [6.65, 10.43, 22.887], [4.894, 1.339, 22.403], [9.365, 7.211, 15.112], [10.149, 10.434, 22.89], [10.15, 8.997, 24.421], [10.004, 5.156, 20.785], [4.899, 9.312, 22.598], [8.398, 1.343, 22.407], [4.9, 7.846, 23.993], [10.793, 9.196, 19.074], [8.335, 0.918, 19.959], [1.395, 2.592, 23.994], [3.37, 0.688, 18.14], [6.643, 3.741, 24.416], [1.247, 6.194, 20.184], [8.396, 8.308, 20.745], [4.904, 2.334, 20.212], [8.401, 7.846, 23.994], [9.663, 2.546, 20.187], [6.646, 5.181, 22.893], [3.147, 5.181, 22.899], [5.07, 6.218, 20.281], [1.755, 7.675, 18.84], [1.399, 7.848, 23.999], [10.146, 1.302, 24.364], [1.572, 7.447, 15.696], [7.055, 0.273, 18.352], [6.586, 8.203, 13.334], [10.148, 5.184, 22.9], [8.401, 6.592, 22.412], [3.291, 3.975, 18.185], [9.791, 10.157, 20.796], [6.99, 10.134, 20.82], [8.399, 4.066, 22.606], [8.402, 9.315, 22.601], [3.13, 5.836, 20.835], [3.148, 6.553, 24.37], [5.494, 0.011, 14.493], [3.144, 1.299, 24.354], [1.397, 4.068, 22.612], [6.651, 6.55, 24.364], [8.607, 10.212, 17.033], [2.789, 1.369, 13.672], [4.893, 4.063, 22.601], [8.396, 2.595, 23.994], [10.145, 3.743, 24.426], [5.788, 9.372, 19.123], [4.396, 9.588, 17.584], [1.394, 6.595, 22.416], [2.454, 1.922, 15.307], [3.158, 5.43, 16.825], [7.134, 8.915, 16.216], [3.257, 7.403, 11.802], [7.993, 4.241, 18.254], [2.366, 0.33, 16.208], [5.962, 8.832, 14.844], [6.436, 7.701, 11.024], [9.924, 6.654, 12.364], [6.984, 2.48, 20.31], [10.496, 8.448, 15.209], [4.976, 1.866, 13.631], [3.296, 7.67, 17.17], [8.195, 1.719, 16.384], [8.921, 4.343, 15.433], [4.079, 2.641, 15.501], [1.315, 3.303, 15.115], [5.003, 6.791, 9.851], [10.413, 8.963, 17.128], [1.979, 5.364, 15.046], [4.686, 2.236, 18.216], [8.789, 3.362, 16.815], [8.608, 8.902, 18.856], [4.591, 7.834, 15.333], [4.722, 7.385, 18.752], [4.542, 0.25, 19.887]]}, "run_times": ["melt and quench of 2 cells with the learned potential PET-MAD, 64 runs (170 atoms): 2,215 to 4,688 s each on 4 vCPUs (AMD EPYC, Intel Xeon).", "r²SCAN relaxation in VASP, 128 runs (170 atoms): 1,305 to 7,396 s each on 16 vCPUs (AMD EPYC, Intel Xeon).", "HSE06 single point in VASP, 4 runs (170 atoms): 1,923 to 3,424 s each on 16 vCPUs (AMD EPYC, Intel Xeon)."]}